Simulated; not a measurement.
{"formula": "VF4", "space_group": "I4/mmm", "property": "Bader charges", "method": {"name": "r²SCAN+U+rVV10 (U = 1 eV on V), with Bader's analysis of the density", "program": "our DFT code", "known_error": "In our tests on over 100 crystals, our DFT code's and VASP's mean charges of an element differed by 0.01 e in the median, and by about 0.3 e at most, in perchlorates, where our DFT code's match a calculation with all the electrons."}, "notes": ["Sites are numbered by element in the order of the structure's list, and are given only where an element's atoms differ by 0.05 e or more.", "A Bader charge is not an oxidation state: in a salt it's usually smaller, and in an alloy it also counts how the atoms share the space.", "Our own script averages the atoms' charges, and gives any maximum of the density on a bond between two like atoms of a non-metal or metalloid to those atoms.", "The remaining notes are on the crystal's structure and ground state.", "In our tests on five chlorides and bromides, the gap in r²SCAN with a U was up to 1.5 eV too narrow. We have tested no fluoride, whose gap may be several eV too narrow.", "r²SCAN+U+rVV10 can choose the wrong magnetic order, or give one to a crystal that really has none.", "A U can give moments to a compound with one d electron that really has none, as it does the metal SrVO₃, and VO₂, whose ions really pair."], "values": {"mean_charges_e": {"V": 2.46, "F": -0.61}, "charges_of_unlike_sites_e": {"F1": -0.68, "F2": -0.55}, "mean_basin_volumes_Å3": {"V": 6.6, "F": 13.0}}, "structure": {"cell": {"a": 3.835, "c": 7.966}, "sites": [["V", "2a", 0, 0, 0], ["F", "4c", 0, 0.5, 0], ["F", "4e", 0, 0, 0.2174]], "relaxed_in": "r²SCAN+U+rVV10 (U = 1 eV on V)", "starting_structure": "a calculated one from the Open Quantum Materials Database"}, "ground_state": {"method": "r²SCAN+U+rVV10", "program": "our DFT code", "energy_above_hull_meV_per_atom": 0, "magnetic_order": "antiferromagnetic"}, "run_times": {"this_property": ["Our DFT code, r²SCAN+U+rVV10 single point with Bader charges (10 atoms, 300 k-points, spin-polarised): 14 s on 16 vCPUs (AMD EPYC)."]}}